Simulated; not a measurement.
{"formula": "SrZnBi2", "space_group": "I4/mmm", "property": "surface energy and work function", "of": {"face": "(1 0 1)", "termination": "half a plane of Bi, with Bi at 0.77 Å and Zn at 1.11 Å beneath it as cut"}, "method": {"name": "r²SCAN+rVV10 on a slab", "program": "dft", "known_error": "In our r²SCAN tests, work functions were 0.2 eV too low on average and up to 0.7 (37 faces of 16 crystals), and five elements' mean surface energies within 21% of measurement; compounds' are untested."}, "notes": ["The surface stress is rough: in our test on one face of a metal, it went from 0.8 to 1.9 N/m with the mesh and the thickness.", "The cut leaves half of one plane on each side, and a face that ends in a whole plane can have very different values.", "The slab is bare and stoichiometric. A learned potential (PET-OMat) chose its cut and starting positions, from which r²SCAN+rVV10 relaxed it, with its middle held. A reconstruction may have been missed, and no other thickness was tried.", "The values leave out spin–orbit coupling."], "values": {"surface_energy_J_per_m2": 0.6, "work_function_eV": 3.81, "tensile_surface_stress_averaged_over_directions_N_per_m": 0.6, "outer_atoms_move_out_from_slab_middle_A": {"Bi": 0.03}}, "structure": {"cell": {"a": 4.539, "c": 22.73}, "sites": [["Sr", "4e", 0, 0, 0.1188], ["Zn", "4d", 0, 0.5, 0.25], ["Bi", "4c", 0, 0.5, 0], ["Bi", "4e", 0, 0, 0.3258]], "relaxed_in": "r²SCAN+rVV10", "starting_structure": "a calculated one from the Materials Project", "slab": {"atoms": 48, "thickness_A": 13.4, "surface_cell": {"a": 4.54, "b": 23.18, "gamma": 90.0}}}, "ground_state": {"method": "r²SCAN+rVV10", "program": "dft", "energy_above_hull_meV_per_atom": 18, "magnetic_order": "none"}, "notes_on_the_results": {"notes": ["The cut breaks 11.4 Sr–Bi (3.45 to 3.53 Å), 3.8 Bi–Bi (3.21 Å), 3.8 Sr–Zn (3.75 Å), 3.8 Zn–Bi (2.85 Å) and 3.8 Zn–Zn (3.21 Å) bonds per nm², for the two new faces together.", "Another cut of this face gives 0.58 J/m², as the mean of its two sides.", "The remaining notes are on the crystal's structure and ground state.", "Spin–orbit coupling takes the ground state's density of states at the Fermi level from 0.16 to 0.19 per eV per atom."]}, "run_times": {"this_property": ["The learned potential PET-OMat, first guess at the structure, which DFT may not use (8 atoms): 8 s on 4 vCPUs (Intel Xeon).", "The learned potential PET-OMat, screening and relaxations of candidate slabs, 4 runs (at most 112 atoms): from 32 s (1 face) to 5.8 min (13 faces) on 16 vCPUs, summing to 8.9 min.", "r²SCAN+rVV10 relaxation in a fixed cell, 8 runs (cell with vacuum): from 16 s (16 atoms, 64 k-points, 5 steps) to 2.8 min (48 atoms, 16 k-points, 7 steps) on 16 vCPUs (AMD EPYC), summing to 13 min.", "r²SCAN+rVV10 single point, 15 runs: from 18 s (16 atoms, 144 k-points, cell with vacuum) to 2.0 min (48 atoms, 36 k-points, cell with vacuum) on 16 vCPUs (AMD EPYC), summing to 16 min.", "Together these used 10 vCPU-hours.", "These runs were for 8 cuts of its faces together."]}}